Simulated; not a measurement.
{"formula": "Ca2Pd5Zn4", "space_group": "Fmmm", "property": "orbital make-up of the electronic states", "method": {"name": "r²SCAN, with Löwdin's projections of the states", "program": "our DFT code", "known_error": "In our tests on 61 crystals, our DFT code and VASP agreed within 0.05 eV on a centre and 1 point on a share nine times in ten, but another choice of orbitals often changes a share by 10 to 60% of itself, and typically moves a centre by 0.1 eV, or by 0.3 for an early metal's d and 0.7 for a metal's p."}, "notes": ["Our DFT code projects the states on free atoms' orbitals, made orthogonal by Löwdin's method, and our own script averages over energy, so counts and shares are approximate.", "A shell's centre is the mean energy of the middle 80% of its filled states, over all its element's atoms, and its marks are the means around their 10% and 90% points. Its count includes its share of the bonds, so a formally empty shell has one too.", "In our tests against measurement (in arXiv:1505.05245 and arXiv:2007.11150), r²SCAN put the d states of Zn and Cd 1.6 to 3.2 eV too high.", "Energies are from the Fermi level, and states are counted down to −12 eV, or −17 for Zn 3d. A shell may have gaps between its marks, so its centre is a mean and needn't be a level. Weight in a distant band can pull a mark far out, and the centre too.", "Densities of states are of both spins, and are converged to about 5%, except beside narrow peaks and in dips. Those at the Fermi level are averaged over about 0.1 eV, so beside a steep edge they take in its tail.", "The empty d shell of Ca is projected on for the shares, and not for the counts.", "The d shell of Ca is wide enough to take in part of the neighbours' states, so its weight at the Fermi level can be too high."], "caution": "Some of these results are doubtful; see the notes after them.", "structure": {"cell": {"a": 5.677, "b": 9.472, "c": 15.223}, "sites": [["Ca", "8i", 0, 0, 0.3701], ["Pd", "4a", 0, 0, 0], ["Pd", "8e", 0.25, 0.25, 0], ["Pd", "8f", 0.25, 0.25, 0.25], ["Zn", "16m", 0, 0.1585, 0.1295]], "relaxed_in": "r²SCAN", "starting_structure": "a calculated one from the Alexandria database"}, "values": {"filled_shells": {"Pd 4d": {"electrons_per_atom": 9.6, "centre_eV": -2.95, "lower_mark_eV": -4.7, "upper_mark_eV": -1.7}, "Zn 3d": {"electrons_per_atom": 10.0, "centre_eV": -7.29, "lower_mark_eV": -7.5, "upper_mark_eV": -6.7}}, "states_at_the_fermi_level_per_eV_per_atom": 0.36, "mean_states_per_eV_per_atom_in_ranges_from_the_fermi_level": {"−1.5 to 0 eV": 0.34, "−0.3 to 0 eV": 0.33, "0 to 0.3 eV": 0.37, "0 to 1.5 eV": 0.38}, "shares_at_the_fermi_level_percent": {"Pd 4d": 18, "Ca 3d": 17, "Zn 3d": 1, "the rest": 63}, "states_at_the_fermi_level_per_eV_per_atom_of_its_element": {"Ca 3d": 0.34, "Pd 4d": 0.15, "Zn 3d": 0.009}}, "ground_state": {"method": "r²SCAN", "program": "our DFT code", "energy_above_hull_meV_per_atom": 65, "magnetic_order": "none"}, "notes_on_the_results": {"notes": ["Within 1.5 eV of the Fermi level the density of states, per eV and atom and averaged over about 0.1 eV, is highest (0.55) at the lower end of that range. Within 1.5 eV of the Fermi level it is lowest (0.27) at −0.35 eV.", "The rest of the states lies in shells that aren't named, such as most elements' outer s, or in no orbital, as between the atoms. At the Fermi level it is so large that the named shells are a poor description. Most metals' empty p shells aren't projected on, so their neighbours' counts and shares take in part of that weight."]}, "run_times": {"this_property": ["Our DFT code, r²SCAN single point with density of states, 2 runs (11 atoms, 8×8×8 k-mesh, 14×14×14 k-mesh for the density of states): 44 to 49 s each on 16 vCPUs (AMD EPYC).", "Of these, the runs added for the analysis of the shells (methods run: r²SCAN) used 12 vCPU-minutes.", "Of these, the runs added for the analysis of the Fermi level (methods run: r²SCAN) used 13 vCPU-minutes.", "A calculation may also rest on runs that weren't added for it."]}}